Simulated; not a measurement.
{"formula": "Cs2CuI3Br", "space_group": "Immm", "property": "relaxed structure and formation energy", "method": {"name": "r²SCAN+rVV10", "program": "dft"}, "notes": ["A learned potential took the relaxation's first steps, and DFT finished it. No distortion of lower symmetry was looked for, except any that an order of spins or orbitals brings, so the crystal may be unstable against one.", "The values with spin–orbit coupling rest on a further run, with no atom moved and the spins started along c. All the others leave it out.", "The hull is built from a list of measured and predicted phases of these elements, in the same method. Most of those were relaxed by a learned potential and then loosely by DFT, which in a few left the potential's cell as it was.", "In our tests the cohesive energies of 22 transition metals missed by 0.4 eV per atom on average, and a compound carries its elements' errors in proportion.", "The states at the Fermi level are averaged over about 0.1 eV.", "A label such as I1 counts that element's sites, in the structure's order.", "The formation energy is relative to bcc Cs, fcc Cu, solid I₂ and solid Br₂.", "Our list of phases has no other structure of this formula, so none was compared.", "r²SCAN binds monovalent Cu in halides too weakly against divalent Cu and the metal, by 0.3 to 0.5 eV for each Cu atom in our tests against measurement. So it makes the real CuCl, CuBr and CuI unstable, and halides with less Cu too stable.", "Without a U, r²SCAN+rVV10 can turn an insulating oxide or halide with moments into a metal.", "r²SCAN+rVV10 can give a metal moments that are too large, or that the real one lacks, and can choose the wrong order."], "caution": "Some of these results are doubtful; see the notes after them.", "values": {"formation_energy_eV_per_atom": -1.131, "energy_above_hull_meV_per_atom": 55, "cohesive_energy_eV_per_atom": 2.78, "band_gap_eV": 0.0, "states_at_fermi_level_per_eV_per_atom": 0.32, "unenhanced_sommerfeld_coefficient_mJ_per_K2_per_mol_of_atoms": 0.75, "density_g_per_cm3": 4.72, "volume_Å3_per_atom": 39.73, "magnetic_order": "ferromagnetic", "kind_of_order_is_decided_in_this_method": false, "net_moment_μB_per_formula_unit": 0.46, "formation_energy_with_spin_orbit_eV_per_atom": -1.124, "band_gap_with_spin_orbit_eV": 0.0, "states_at_fermi_level_with_spin_orbit_per_eV_per_atom": 0.36, "dimensions_of_bonding": 3, "is_polar": false, "nearest_neighbours_Å": {"Cu–I": 2.7, "Cu–Br": 2.81, "Cs–Br": 3.7}, "neighbours": {"Cs": "2 Br at 3.70 Å and 7 I (2 at 3.74, 1 at 3.83 and 4 at 3.94 Å)", "Cu": "4 I (2 at 2.70 and 2 at 2.75 Å) and 2 Br at 2.81 Å [CuI₄Br₂ octahedron]", "I1": "2 Cu at 2.75 Å (180° apart) and 4 Cs at 3.74 Å", "I2": "1 Cu at 2.70 Å and 5 Cs (1 at 3.83 and 4 at 3.94 Å)", "Br": "2 Cu at 2.81 Å (180° apart) and 4 Cs at 3.70 Å"}, "lowest_mixture_of_other_formulas": [{"formula": "Cu3I4", "space_group": "P-43m", "share_of_atoms": 0.333, "formation_energy_eV_per_atom": -0.217, "structure_is_from": "OQMD"}, {"formula": "CsBr", "space_group": "Pm-3m", "share_of_atoms": 0.286, "formation_energy_eV_per_atom": -2.06, "structure_is_from": "the Materials Project"}, {"formula": "CsI", "space_group": "Pm-3m", "share_of_atoms": 0.191, "formation_energy_eV_per_atom": -1.802, "structure_is_from": "the Materials Project"}, {"formula": "CsI3", "space_group": "Pnma", "share_of_atoms": 0.191, "formation_energy_eV_per_atom": -0.954, "structure_is_from": "the Materials Project"}], "energy_above_that_mixture_meV_per_atom": 55}, "structure": {"cell": {"a": 5.508, "b": 5.612, "c": 17.994}, "sites": [["Cs", "4i", 0, 0, 0.3625], ["Cu", "2a", 0, 0, 0], ["I", "2b", 0, 0.5, 0.5], ["I", "4i", 0, 0, 0.1499], ["Br", "2d", 0.5, 0, 0.5]], "relaxed_in": "r²SCAN+rVV10", "before_relaxation": {"source": "a calculated one from the Alexandria database", "space_group": "Immm", "cell": {"a": 5.529, "b": 6.195, "c": 17.991}, "sites": [["Cs", "4i", 0, 0, 0.3683], ["Cu", "2a", 0, 0, 0], ["I", "2b", 0, 0.5, 0.5], ["I", "4i", 0, 0, 0.1459], ["Br", "2d", 0.5, 0, 0.5]]}}, "notes_on_the_results": {"notes": ["Through its 4 I and 2 Br, Cu shares corners with 4 Cu (Cu–I/Br–Cu 180°). That count leaves out Cs.", "The magnetic order is undecided, since a rougher run with opposed spins, which are slight within the atomic spheres, ended near or below parallel spins and wasn't followed up.", "Spin–orbit coupling takes its largest spin moment from 0.26 to 0.12 μB."], "on_the_method": {"known_error": "On compounds with a large volume per atom in our tests, it missed measured formation enthalpies by 0.06 eV per atom and volumes by 1.7% on average. Its competing phases and elements may have used any of our builds. Put on one zero, their energies agreed within 0.13 meV per atom in nine of ten, but about one magnetic run in fifty ended in another state."}}, "run_times": {"relaxation_and_ground_state": ["The learned potential PET-MAD, first guess at the structure, which DFT may not use (7 atoms): 8 s on 4 vCPUs (AMD EPYC).", "r²SCAN+rVV10 single point, 8 runs: from 8 s (7 atoms, 64 k-points, light settings) to 37 s (14 atoms, 32 k-points, spin-polarised, light settings) on 4 vCPUs (Intel Xeon), summing to 2.9 min.", "r²SCAN+rVV10 single point, 7 runs (spin-polarised, light settings): from 9 s (14 atoms, 32 k-points) to 39 s (28 atoms, 36 k-points) on 16 vCPUs (Intel Xeon), summing to 1.9 min.", "r²SCAN+rVV10 relaxation, 4 runs (spin-polarised): from 24 s (7 atoms, 147 k-points, 7 steps) to 86 s (14 atoms, 200 k-points, 6 steps) on 16 vCPUs (Intel Xeon), summing to 3.5 min.", "r²SCAN+rVV10 single point with band energies (7 atoms, 400 k-points, bands at 143 k-points, spin-polarised): 38 s on 16 vCPUs (Intel Xeon).", "r²SCAN+rVV10 single point with density of states (7 atoms, 64 k-points, 512-point k-mesh for the density of states, spin-polarised): 14 s on 16 vCPUs (Intel Xeon).", "r²SCAN+rVV10+SOC single point with density of states (7 atoms, 64 k-points, 512-point k-mesh for the density of states): 55 s on 16 vCPUs (Intel Xeon).", "Together these used 2.1 vCPU-hours."]}}